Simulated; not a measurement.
{"formula": "ScUF6", "space_group": "Fm-3m", "property": "effective masses", "method": {"name": "r²SCAN+U without spin–orbit coupling or phonons, as the bare bands' conductivity masses, averaged over each edge's carriers at 300 K", "program": "The DFT code and BoltzTraP2 26.3.1"}, "notes": ["The distance to the next band is the least at one k-point, among the states within 0.1 eV of the edge.", "A density-of-states mass is that of one band with both spins which would hold as many carriers.", "The moments are held in their order, which a real crystal may have lost at 300 K. Another order, even of nearly the same energy, can halve or double a heavy mass.", "Values are capped at 50 mₑ. A heavier mass is only rough, and the interpolation's noise can make it far too light.", "These masses can depend strongly on the U, and with the same U two codes differed by a quarter in one of our tests. Real carriers in such a crystal may hop as small polarons, which are left out.", "In reality an actinide's 5f bands are much changed by spin–orbit coupling and by correlation, which are left out, so the figures for any edge that is made of them are only a rough guide.", "The remaining notes are on the crystal's structure and ground state.", "The ground state's moments on uranium are the spins alone, without the orbital moments that spin–orbit coupling brings. The real moments on uranium, and their order, may be quite different, or they may vanish.", "In our tests on UO₂, CeO₂ and CeF₃, the gap in r²SCAN+U was about 1 to 3 eV too narrow (against the measured gaps in Chen and Kaltsoyannis, J. Phys. Chem. C 126, 11426, 2022; Lukens et al., Chemical Science, 2023; and Itoh et al., Journal of Luminescence, 2009).", "With spin–orbit coupling a gap in r²SCAN+U is usually too narrow, so it needn't be nearer the real one than the gap without.", "r²SCAN+U can choose the wrong magnetic order, or give one to a crystal that really has none."], "caution": "Some of these results are doubtful; see the notes after them.", "values": {"electron_mass_mₑ": 2.8, "electron_density_of_states_mass_mₑ": 6.1, "effective_density_of_conduction_states_at_300_K_per_cm3": 3.8e+20, "conduction_bottom_at": "Γ", "distance_to_the_next_conduction_band_of_its_spin_eV": 0.0, "distance_to_the_conduction_bottom_of_the_other_spin_eV": 0.13, "hole_mass_mₑ": "over 50", "hole_density_of_states_mass_mₑ": 41, "effective_density_of_valence_states_at_300_K_per_cm3": 6.5e+21, "valence_top_at": "L", "distance_to_the_next_valence_band_of_its_spin_eV": 0.0, "distance_to_the_valence_top_of_the_other_spin_eV": "over 3"}, "structure": {"cell": {"a": 8.7}, "sites": [["Sc", "4a", 0, 0, 0], ["U", "4b", 0.5, 0.5, 0.5], ["F", "24e", 0.2321, 0, 0]], "relaxed_in": "r²SCAN+U (U = 1 eV on uranium)", "starting_structure": "a calculated one from the Alexandria database"}, "ground_state": {"method": "r²SCAN+U", "program": "dft", "energy_above_hull_meV_per_atom": 91, "magnetic_order": "ferromagnetic", "kind_of_order_is_decided_in_this_method": false}, "notes_on_the_results": {"notes": ["Three bands of one spin meet at the conduction bottom, to within 5 meV.", "Holes, whose edge lies at L: 130 mₑ in all directions. Their density-of-states mass, that of one band with both spins which would hold as many carriers as all their valleys do, is 40.8 mₑ. At the edge's own wavevector, the next band of its spin lies 0.07 eV lower. Among the states within 0.1 eV of the edge, that vertical distance falls to zero. The other spin's edge lies about 5.90 eV lower.", "The remaining notes are on the crystal's structure and ground state.", "The magnetic order is undecided, since the lowest states are too close to rank with confidence."], "on_the_method": {"known_error": "We have no test on magnets or on bands as narrow as its holes', whose masses depend strongly on the functional and the U, and whose real carriers often hop as small polarons."}}, "run_times": {"this_property": ["r²SCAN+U single point with band energies, 2 runs (8 atoms, 6×6×6 k-mesh, spin-polarised): 17 s (bands at 20 k-points) and 20 s (bands at 55 k-points) on 4 vCPUs (Intel Xeon).", "r²SCAN+U single point with band energies, 3 runs (8 atoms, 6×6×6 k-mesh, spin-polarised): from 13 s (bands at 117 k-points) to 23 s (bands at 320 k-points) on 16 vCPUs (Intel Xeon), summing to 52 s.", "BoltzTraP2, band interpolation and Boltzmann transport (8 atoms, 11 bands, 152 irreducible k-points): 11 s on 4 vCPUs (AMD EPYC).", "Together these used 17 vCPU-minutes."]}}